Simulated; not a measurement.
{"formula": "MgS", "space_group": "F-43m", "property": "the gap and the moments in HISS, a hybrid with two range separations", "method": {"name": "a middle-range hybrid, starting from the crystal as relaxed in r²SCAN", "program": "dft", "run_in": "HISS", "in_general": "HISS has exact exchange only at middle range (Lucero et al., 2012). Spin–orbit coupling and zero-point motion are left out. Allowing for those, in our tests it usually beat HSE06 in main-group semiconductors above 1.5 eV (tetrahedral ones mostly within 0.3), copper and silver halides, and wide-gap ionic crystals, though there it stays too narrow. Narrower gaps were too wide, and transition-metal oxides' by up to 3 eV. The DFT code gives the levels and the moments, and our own scripts find the band edges among them.", "caveats": ["The authors of HISS fitted its three parameters partly to the band gaps of a small set of solids, and this crystal may have been among them."]}, "notes": ["The DFT code calculated the crystal as relaxed in r²SCAN, with no atom moved, in HISS, which has exact exchange only at middle range, on PBE: at most 36%, where two electrons are 0.8 Å apart, and none where they meet or are far apart."], "structure": {"cell": {"a": 5.663}, "sites": [["Mg", "4a", 0, 0, 0], ["S", "4c", 0.25, 0.25, 0.25]], "relaxed_in": "r²SCAN", "starting_structure": "a calculated one from the Open Quantum Materials Database"}, "values": {"band_gap_by_HISS_in_eV": 5.09, "excess_of_the_least_direct_gap_over_the_band_gap_by_HISS_in_eV": 0}, "notes_on_the_results": {"notes": ["Band gap (HISS): 5.09 eV, direct, at Γ. r²SCAN's own gap is 4.14 eV, and direct."]}, "run_times": {"this_calculation": ["HISS single point with band energies (2 atoms, 5×5×5 k-mesh, bands at 3 k-points): 3 s on 16 vCPUs (AMD EPYC)."]}}